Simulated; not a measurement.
{"formula": "Sr2CdUS5", "space_group": "Cmc2_1", "property": "Bader charges", "method": {"name": "r²SCAN+rVV10, with Bader's analysis of the density", "program": "our DFT code", "known_error": "In our tests on over 100 crystals, our DFT code's and VASP's mean charges of an element differed by 0.01 e in the median, and by about 0.3 e at most, in perchlorates, where our DFT code's match a calculation with all the electrons."}, "notes": ["Sites are numbered by element in the order of the structure's list, and are given only where an element's atoms differ by 0.05 e or more.", "A Bader charge is not an oxidation state: in a salt it's usually smaller, and in an alloy it also counts how the atoms share the space.", "Our own script averages the atoms' charges, and gives any maximum of the density on a bond between two like atoms of a non-metal or metalloid to those atoms.", "The values leave out spin–orbit coupling.", "The remaining notes are on the crystal's structure and ground state.", "A partly filled 5f shell has several states in r²SCAN, and a calculation can end in one that is up to 0.1 eV per atom above the lowest, with another gap and another ranking of the magnetic orders.", "The ground state's moments on uranium are the spins alone, without the orbital moments that spin–orbit coupling brings. The real moments on uranium, and their order, may be quite different, or they may vanish.", "r²SCAN puts the filled 5f levels of uranium too high and the empty ones too low, so the real gap may be much wider than r²SCAN's.", "r²SCAN+rVV10 can choose the wrong magnetic order, or give one to a crystal that really has none."], "caution": "The crystal's structure or ground state is in some doubt; see the notes after the results.", "structure": {"cell": {"a": 4.101, "b": 17.154, "c": 12.559}, "sites": [["Sr", "4a", 0, 0.1057, 0], ["Sr", "4a", 0, 0.1275, 0.3782], ["Cd", "4a", 0, 0.4653, 0.2303], ["U", "4a", 0, 0.2111, 0.6705], ["S", "4a", 0, 0.0582, 0.6217], ["S", "4a", 0, 0.2827, 0.0265], ["S", "4a", 0, 0.305, 0.3143], ["S", "4a", 0, 0.3653, 0.6836], ["S", "4a", 0, 0.4955, 0.9165]], "relaxed_in": "r²SCAN+rVV10", "starting_structure": "a calculated one from the Alexandria database"}, "values": {"mean_charges_e": {"Sr": 1.55, "Cd": 0.87, "U": 2.09, "S": -1.21}, "charges_of_unlike_sites_e": {"S1": -1.03, "S2": -1.25, "S3": -1.24, "S4": -1.3, "S5": -1.25}, "mean_basin_volumes_Å3": {"Sr": 19.0, "Cd": 18.4, "U": 19.6, "S": 29.0}}, "ground_state": {"method": "r²SCAN+rVV10", "program": "our DFT code", "energy_above_hull_meV_per_atom": 31, "magnetic_order": "ferromagnetic"}, "notes_on_the_results": {"notes": ["The remaining notes are on the crystal's structure and ground state.", "The gap depends on the magnetic order: on the k-points of the final runs in r²SCAN+rVV10, an order with opposed spins at +10.8 meV per U has a gap about 0.5 eV wider than the given order's."]}, "run_times": {"this_property": ["Our DFT code, r²SCAN+rVV10 single point with Bader charges (18 atoms, 144 k-points, spin-polarised): 8.1 min on 16 vCPUs (Intel Xeon)."]}}